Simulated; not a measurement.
{"formula": "MgPdZn", "space_group": "Cmcm", "property": "orbital make-up of the electronic states", "method": {"name": "r²SCAN, with Löwdin's projections of the states", "program": "our DFT code", "known_error": "In our tests on 61 crystals, our DFT code and VASP agreed within 0.05 eV on a centre and 1 point on a share nine times in ten, but another choice of orbitals often changes a share by 10 to 60% of itself, and typically moves a centre by 0.1 eV, or by 0.3 for an early metal's d and 0.7 for a metal's p."}, "notes": ["Our DFT code projects the states on free atoms' orbitals, made orthogonal by Löwdin's method, and our own script averages over energy, so counts and shares are approximate.", "A shell's centre is the mean energy of the middle 80% of its filled states, over all its element's atoms, and its marks are the means around their 10% and 90% points. Its count includes its share of the bonds, so a formally empty shell has one too.", "In our tests against measurement (in arXiv:1505.05245 and arXiv:2007.11150), r²SCAN put the d states of Zn and Cd 1.6 to 3.2 eV too high.", "Energies are from the Fermi level, and states are counted down to −12 eV, or −17 for Zn 3d. A shell may have gaps between its marks, so its centre is a mean and needn't be a level. Weight in a distant band can pull a mark far out, and the centre too.", "Densities of states are of both spins, and are converged to about 5%, except beside narrow peaks and in dips. Those at the Fermi level are averaged over about 0.1 eV, so beside a steep edge they take in its tail."], "caution": "Some of these results are doubtful; see the notes after them.", "structure": {"cell": {"a": 3.575, "b": 12.574, "c": 4.064}, "sites": [["Mg", "4c", 0, 0.0812, 0.25], ["Pd", "4c", 0, 0.406, 0.25], ["Zn", "4c", 0, 0.7505, 0.25]], "relaxed_in": "r²SCAN", "starting_structure": "a calculated one from the Alexandria database"}, "values": {"filled_shells": {"Pd 4d": {"electrons_per_atom": 9.6, "centre_eV": -3.34, "lower_mark_eV": -4.6, "upper_mark_eV": -2.2}, "Zn 3d": {"electrons_per_atom": 10.0, "centre_eV": -7.61, "lower_mark_eV": -8.0, "upper_mark_eV": -7.2}}, "states_at_the_fermi_level_per_eV_per_atom": 0.24, "mean_states_per_eV_per_atom_in_ranges_from_the_fermi_level": {"−1.5 to 0 eV": 0.3, "−0.3 to 0 eV": 0.26, "0 to 0.3 eV": 0.23, "0 to 1.5 eV": 0.26}, "shares_at_the_fermi_level_percent": {"Pd 4d": 14, "Zn 3d": 1, "the rest": 85}, "states_at_the_fermi_level_per_eV_per_atom_of_its_element": {"Pd 4d": 0.1, "Zn 3d": 0.004}}, "ground_state": {"method": "r²SCAN", "program": "our DFT code", "energy_above_hull_meV_per_atom": 21, "magnetic_order": "none"}, "notes_on_the_results": {"notes": ["Within 1.5 eV of the Fermi level the density of states, per eV and atom and averaged over about 0.1 eV, is highest (0.38) at the lower end of that range. Within 1.5 eV of the Fermi level it is lowest (0.20) at the upper end of that range.", "The rest of the states lies in shells that aren't named, such as most elements' outer s, or in no orbital, as between the atoms. At the Fermi level it is so large that the named shells are a poor description. Most metals' empty p shells aren't projected on, so their neighbours' counts and shares take in part of that weight.", "The remaining notes are on the crystal's structure and ground state.", "Learned potentials relaxed some other structures of this formula and put them higher, and DFT didn't calculate them, so one may still be lower."]}, "run_times": {"this_property": ["Our DFT code, r²SCAN single point with density of states (6 atoms, 900 k-points, 5,776-point k-mesh for the density of states): 24 s on 16 vCPUs (AMD EPYC)."]}}